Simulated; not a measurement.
{"formula": "Sr2NdCu2NbO8", "space_group": "I4/mcm", "property": "Bader charges", "method": {"name": "r²SCAN+U (U = 3 eV on Cu), with Bader's analysis of the density", "program": "our DFT code", "known_error": "In our tests on ten compounds of lanthanides with 4f in the core, our DFT code's charge on the lanthanide was 0.03 to 0.08 e higher than VASP's, and no other element's differed by more."}, "notes": ["A Bader charge is not an oxidation state: in a salt it's usually smaller, and in an alloy it also counts how the atoms share the space.", "Our own script averages the atoms' charges, and gives any maximum of the density on a bond between two like atoms of a non-metal or metalloid to those atoms.", "The remaining notes are on the crystal's structure and ground state.", "Nd is calculated as trivalent, with its 4f electrons held in the core, so their moment and levels are left out. Its PAW file is pslibrary's, regenerated with an added f projector that was set by agreement with VASP.", "In our tests on ten oxides and oxychlorides of divalent Cu, the gap in r²SCAN with a U missed measured ones by 0.4 eV on average, and was from 1.0 too narrow to 0.4 too wide.", "r²SCAN+U can choose the wrong magnetic order, or give one to a crystal that really has none."], "values": {"mean_charges_e": {"Sr": 1.64, "Nd": 2.18, "Cu": 1.11, "Nb": 2.86, "O": -1.32}, "mean_basin_volumes_Å3": {"Sr": 16.3, "Nd": 15.3, "Cu": 9.6, "Nb": 8.8, "O": 12.7}}, "structure": {"cell": {"a": 5.496, "c": 23.461}, "sites": [["Sr", "8g", 0, 0.5, 0.099], ["Nd", "4b", 0, 0.5, 0.25], ["Cu", "8f", 0, 0, 0.1769], ["Nb", "4c", 0, 0, 0], ["O", "8f", 0, 0, 0.0829], ["O", "8h", 0.1858, 0.6858, 0], ["O", "16l", 0.2483, 0.7483, 0.3157]], "relaxed_in": "r²SCAN+U (U = 3 eV on Cu)", "starting_structure": "a calculated one from the Open Quantum Materials Database"}, "ground_state": {"method": "r²SCAN+U", "program": "our DFT code", "energy_above_hull_meV_per_atom": 0, "magnetic_order_without_4f_moments": "antiferromagnetic"}, "run_times": {"this_property": ["Our DFT code, r²SCAN+U single point with Bader charges (28 atoms, 100 k-points, spin-polarised): 41 s on 16 vCPUs (AMD EPYC)."]}}